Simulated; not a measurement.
{"formula": "Fe3P", "space_group": "I-4", "property": "relaxed structure and ground state", "method": {"name": "PBE", "program": "dft", "in_general": "The crystal is relaxed with density functional theory in a plane-wave PAW code, using PBE, a GGA functional, with spin. DFT starts from a learned potential's guess (PET-MAD or PET-OMat) where that lies near the starting structure, and from the starting structure too where the guess goes far. A few collinear magnetic orders are tried wherever a moment survives, and the relaxation keeps the starting symmetry unless such an order lowers it. All this is at 0 K, for perfectly ordered crystals, without zero-point energy, spin–orbit coupling, a Hubbard U or long-range dispersion forces."}, "structure": {"cell": {"a": 9.044, "c": 4.373}, "sites": [["Fe", "8g", 0.0309, 0.1372, 0.2403], ["Fe", "8g", 0.0786, 0.6059, 0.0158], ["Fe", "8g", 0.1701, 0.7201, 0.4919], ["P", "8g", 0.045, 0.2093, 0.7437]], "relaxed_in": "PBE", "starting_structure": "a calculated one from the Materials Project", "before_relaxation": {"space_group": "I-4", "cell": {"a": 9.099, "c": 4.389}, "sites": [["Fe", "8g", 0.0269, 0.1384, 0.2481], ["Fe", "8g", 0.0817, 0.6032, 0.0112], ["Fe", "8g", 0.1709, 0.717, 0.4893], ["P", "8g", 0.0425, 0.2062, 0.7467]]}}, "values": {"volume_Å3_per_atom": 11.18, "density_g_per_cm3": 7.37, "formation_energy_eV_per_atom": -0.364, "band_gap_eV": 0.0, "magnetic_order": "ferromagnetic", "net_spin_moment_μB_per_formula_unit": 5.65, "largest_atomic_spin_moment_μB": 2.21}, "notes_on_the_results": {"notes": ["Relaxed Fe₃P: space group I-4, 16 atoms in the primitive cell, 11.18 Å³ per atom, 7.37 g/cm³", "Neighbours: Fe1 has 4 P at 2.27 to 2.33 Å and 10 Fe at 2.49 to 2.90 Å. Fe2 has 2 P at 2.30 and 2.34 Å and 12 Fe at 2.38 to 2.87 Å. Fe3 has 3 P (1 at 2.24, 1 at 2.32 and 1 at 2.39 Å) and 10 Fe at 2.47 to 2.80 Å. P has 9 Fe at 2.24 to 2.39 Å.", "Formation energy: −0.364 eV per atom, from ferromagnetic bcc Fe (space group Im-3m) and black P (space group Cmce; measured enthalpies usually start from red P or else from white P, which lies higher).", "Magnetism: ferromagnetic, with a net moment of 5.65 μB per formula unit (μ₀M = 1.473 T). The moments within atomic spheres, whose radii are about 0.4 of each atom's shortest bond and so grow with it, are Fe1 1.56, Fe2 2.21, Fe3 1.98, P −0.08 μB.", "This is the lowest state found from 25 collinear starts. On the structure relaxed from parallel spins, rougher runs with fewer k-points give the states these energies in meV per Fe, by the share of pairs that are opposed: parallel, 0; none of Fe2–Fe2 at 2.38 Å, none of Fe2–Fe3 at 2.47 Å, none of Fe1–Fe3 at 2.49 Å, all at 2.56 Å and none at 2.65 Å, +49; none of Fe2–Fe2 at 2.38 Å, all of Fe2–Fe3 at 2.47 Å, none of Fe1–Fe3 at 2.49 Å, none at 2.56 Å and none at 2.65 Å, +76; all of Fe2–Fe2 at 2.38 Å, none of Fe2–Fe3 at 2.47 Å, none of Fe1–Fe3 at 2.49 Å, half at 2.56 Å and half at 2.65 Å, +105. With each relaxed and with the full k-points, the best other state lies 41 meV per Fe higher. The list leaves out further states, from +86 up.", "Band gap (PBE): none, so it is a metal. The density of states at the Fermi level, averaged over about 0.1 eV, is 0.80 per eV per atom. Its spin polarisation is 32%, in favour of the minority spin."]}, "run_times": {"this_calculation": ["PBE single point, 9 runs (16 atoms): from 12 s (48 k-points, spin-polarised) to 55 s (160 k-points, spin-polarised, light settings) on 4 vCPUs (AMD EPYC), summing to 4.9 min.", "PBE single point, 18 runs (spin-polarised): from 10 s (16 atoms, 180 k-points, light settings) to 2.0 min (32 atoms, 252 k-points) on 16 vCPUs, summing to 8.8 min.", "PBE relaxation, 2 runs (spin-polarised): 29 s (32 atoms, 108 k-points, 5 steps) and 36 s (16 atoms, 320 k-points, 6 steps) on 16 vCPUs.", "PBE single point, 2 runs (spin-polarised, light settings): 61 s (32 atoms, 90 k-points) and 65 s (16 atoms, 180 k-points) on 16 vCPUs (AMD EPYC).", "PBE relaxation, with its SCF unconverged (32 atoms, 108 k-points, spin-polarised): 5.6 min on 16 vCPUs (AMD EPYC).", "PBE relaxation (32 atoms, 108 k-points, spin-polarised, 10 steps): 51 min on 32 vCPUs (AMD EPYC).", "PBE single point with band energies (16 atoms, 648 k-points, bands at 193 k-points, spin-polarised): 53 s on 16 vCPUs (AMD EPYC).", "Together these used 32 vCPU-hours."]}}